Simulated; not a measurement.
{"formula": "Li2MgSnBr6", "space_group": "R3", "property": "Mössbauer parameters", "of": {"nucleus": "119Sn"}, "method": {"name": "r²SCAN+rVV10", "program": "dft", "known_error": "In our tests its isomer shifts missed 27 measured ones by 0.12 mm/s on average, and its splittings were typically a quarter off, and too large for tin(II)."}, "notes": ["The parameters are for atoms at rest. Velocities are for the γ ray of 23.87 keV. The splitting has the sign of eQVzz, for the excited level's tabulated quadrupole moment Q of −132 mb (Stone, IAEA, INDC(NDS)-0833, 2021).", "The isomer shift is against CaSnO₃ or SnO₂, from the density at the nucleus by a straight line that is fitted to the measured shifts of 27 sites. How well it ranks similar crystals hasn't been tested.", "Spin–orbit coupling is left out, which can move the gradients at and beside Sn. In our tests it moved some heavy elements' by next to nothing, and Bi's in Bi₂Se₃ by over half.", "The remaining notes are on the crystal's structure and ground state.", "The gap of a halide in r²SCAN+rVV10 is typically 25 to 35% too narrow, by our tests."], "values": {"sites": {"Sn": {"isomer_shift_mm_per_s": 4.26, "quadrupole_splitting_mm_per_s": -0.08, "Vzz_1e21_V_per_m2": 0.98, "asymmetry": 0, "Vzz_axis": "along c"}}}, "structure": {"cell": {"a": 6.903, "c": 19.032}, "sites": [["Li", "3a", 0, 0, 0], ["Li", "3a", 0, 0, 0.493], ["Mg", "3a", 0, 0, 0.6842], ["Sn", "3a", 0, 0, 0.1904], ["Br", "9b", 0.0014, 0.3353, 0.7541], ["Br", "9b", 0.0145, 0.6313, 0.2608]], "relaxed_in": "r²SCAN+rVV10", "starting_structure": "a calculated one from the Alexandria database"}, "ground_state": {"method": "r²SCAN+rVV10", "program": "dft", "energy_above_hull_meV_per_atom": 45, "magnetic_order": "none"}, "notes_on_the_results": {"notes": ["By Löwdin's projections, Sn's valence shell holds 1.96 s and 1.42 p electrons, of which the p orbital along the axis of Vzz holds 0.47 electrons, and the two across it 0.48 each on average. These counts move charge from anions to cations, so they compare only between sites with like neighbours, and to about 0.03 electron. In our tests an imbalance of under 0.2 electron followed the gradient poorly. In a few test crystals an s electron was worth about +3.6 mm/s of shift, and a p electron −0.4."]}, "run_times": {"this_property": ["r²SCAN+rVV10 single point with electric field gradients (10 atoms, 196 k-points): 62 s on 4 vCPUs (Intel Xeon).", "r²SCAN+rVV10 single point (10 atoms, 196 k-points): 71 s on 4 vCPUs (Intel Xeon).", "Together these used 8.9 vCPU-minutes."]}}